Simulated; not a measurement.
{"formula": "Cu2V2O7", "space_group": "C2/c", "property": "refractive index and optical absorption", "method": {"name": "r²SCAN by independent particles, moved to HSE06's gap, without excitons, local fields, phonons or spin–orbit coupling", "program": "dft", "known_error": "We have no test on magnets, and in our tests on 54 other crystals with direct gaps over 1.2 eV, it missed the refractive index measured below the gap by 3% on average."}, "notes": ["The onsets share the error of HSE06's gap. In our tests on nine magnetic oxides of copper, HSE06's gap was always wider than the measured one, by 1.4 eV on average.", "Coordinates of k are in the reciprocal axes of the conventional cell.", "The remaining notes are on the crystal's structure and ground state.", "r²SCAN can choose the wrong magnetic order, or give one to a crystal that really has none."], "caution": "Some of these results are doubtful; see the notes after them.", "values": {"refractive_index_at_long_wavelengths": 2.09, "electronic_permittivity": 4.36, "refractive_index_at_589_nm": 2.17, "refractive_index_at_589_nm_by_polarisation": {"nearly perpendicular to the bc plane": 1.98, "along b": 2.25, "at 7° from c": 2.26}, "birefringence_at_long_wavelengths": 0.242, "birefringence_at_589_nm": 0.282, "abbe_number": 18, "onset_of_direct_absorption_at_1_per_μm_eV": 3.71, "onset_above_band_gap_eV": 0.14, "onset_of_direct_absorption_at_10_per_μm_eV": 3.82, "direct_absorption_at_589_nm_per_μm": 0, "efficiency_of_an_ideal_solar_cell_0.5_μm_thick_by_direct_absorption_percent": 0.5}, "measured": ["The measured optical gap is 1.91 eV, at 0.11 GPa, at room temperature, by optical absorption, on a single crystal, taken here to be of the form with space group C2/c (Turnbull et al., Inorganic Chemistry, 2022).", "A measured optical gap includes the effect of vibrations, which usually narrow it, by as much as 1 eV in the widest gaps. The exciton's binding lowers it too, and only some calculations include that. It can lie above a calculated one where the gap is indirect or forbidden, or where it is read from a Tauc plot, which depends on the kind of transition that is assumed.", "Measured: refractive index 2.055 (β, at 589 nm)."], "structure": {"cell": {"a": 7.75, "b": 7.951, "c": 10.087, "beta": 109.86}, "sites": [["Cu", "8f", 0.1889, 0.0714, 0.4856], ["V", "8f", 0.2211, 0.2797, 0.7861], ["O", "4e", 0, 0.6307, 0.25], ["O", "8f", 0.1237, 0.0903, 0.1023], ["O", "8f", 0.2741, 0.405, 0.1371], ["O", "8f", 0.2394, 0.2512, 0.3731]], "relaxed_in": "r²SCAN", "starting_structure": "a calculated one from the Materials Project"}, "ground_state": {"method": "r²SCAN", "program": "dft", "energy_above_hull_meV_per_atom": 0, "magnetic_order": "antiferromagnetic"}, "notes_on_the_results": {"notes": ["Every transition is moved up by 2.25 eV, which makes the least direct gap 3.71 eV, as in HSE06. The band gap in HSE06 is 3.57 eV, and without phonons nothing is absorbed between the two.", "The transition across r²SCAN's least direct gap, at a point near k = (0.24, 0, −0.49), is weak: its Kane energy 2|p|²/m is 0.02 eV, as a mean over polarisations. No transition at that point up to 3.0 eV higher has a mean Kane energy of 1 eV.", "The polarisations' onsets lie close together: their spread, from where one reaches 1 per μm to where all do, is 0.07 eV.", "Up to 11 eV, the mean ε₂, smoothed, has peaks of 3.7 at 4.0 eV, 6.5 at 7.5 eV and 3.5 at 10.4 eV.", "The shift exceeds the gap that it corrects, so the strength of the absorption near the edge is uncertain. Where that absorption is strong, the index is uncertain too, even at long wavelengths. In a magnet one shift for all transitions is crude, and those within an ion's own shell, which colour many such crystals, are missing.", "The remaining notes are on the crystal's structure and ground state.", "The crystal's relaxation moved far from the starting structure.", "Without a U, the gap in r²SCAN of a compound with moments on an open d shell can be several times too narrow."]}, "run_times": {"this_property": ["HSE06 single point with band energies (22 atoms, 30 k-points, bands at 5 k-points, spin-polarised): 2.3 min on 16 vCPUs (AMD EPYC).", "r²SCAN single point with independent-particle optics, 2 runs (22 atoms, 144 k-points, spin-polarised): 98 s (1 k-point for the optics, 49 empty bands) and 17 min (84 empty bands) on 16 vCPUs (AMD EPYC).", "Together these used 5.5 vCPU-hours."]}}